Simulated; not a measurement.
{"formula": "ScAgGa2", "space_group": "P4/mmm", "property": "electric field gradients and quadrupole couplings", "method": {"name": "r²SCAN", "program": "dft", "known_error": "In our tests on 74 crystals, 83 quadrupole couplings of various elements lay typically 10% from the measured ones, and within 25% four times in five, though small ones can be far off."}, "notes": ["The gradients are for atoms at rest. Vzz is the tensor's principal value of largest size. A coupling is the size of eQVzz/h, for the isotope's tabulated quadrupole moment Q (Stone, IAEA, INDC(NDS)-0833, 2021)."], "caution": "Some of these results are doubtful; see the notes after them.", "values": {"sites": {"Sc": {"Vzz_1e21_V_per_m2": -0.16, "asymmetry": 0.0, "isotope": "45Sc", "quadrupole_coupling_size_MHz": 0.862, "highest_NQR_line_MHz": 0.185}, "Ag": {"Vzz_1e21_V_per_m2": 0.49, "asymmetry": 0.0}, "Ga": {"Vzz_1e21_V_per_m2": 6.84, "asymmetry": 0.15, "Vzz_axis": "at right angles to c", "isotope": "69Ga", "quadrupole_coupling_size_MHz": 28.3, "highest_NQR_line_MHz": 14.2}}}, "structure": {"cell": {"a": 4.153, "c": 4.058}, "sites": [["Sc", "1a", 0, 0, 0], ["Ag", "1c", 0.5, 0.5, 0], ["Ga", "2e", 0, 0.5, 0.5]], "relaxed_in": "r²SCAN", "starting_structure": "a calculated one from the Alexandria database"}, "ground_state": {"method": "r²SCAN", "program": "dft", "energy_above_hull_meV_per_atom": 71, "magnetic_order": "none"}, "notes_on_the_results": {"notes": ["By Löwdin's projections, Ga's p orbital along the axis of Vzz holds 0.67 electrons, and the two across it 0.86 each on average. These counts move charge from anions to cations, so they compare only between sites with like neighbours, and to about 0.03 electron. In our tests an imbalance of under 0.2 electron followed the gradient poorly.", "At Sc and Ag, a coarser mesh of k-points may change the gradient by up to a quarter, or by 0.04 × 10²¹ V/m² where it is small.", "The remaining notes are on the crystal's structure and ground state.", "Another structure of this formula, one built by analogy with a form of TbAgGa₂, in space group Pnma, lies 65 meV per atom below the crystal."]}, "run_times": {"this_property": ["r²SCAN single point with electric field gradients (4 atoms, 13,718 k-points): 24 s on 16 vCPUs (Intel Xeon).", "r²SCAN single point with electric field gradients (4 atoms, 5,488 k-points): 13 s on 4 vCPUs (AMD EPYC).", "r²SCAN single point (4 atoms, 3,042 k-points): 12 s on 4 vCPUs (AMD EPYC).", "Together these used 8.1 vCPU-minutes."]}}